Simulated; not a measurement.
{"material": "amorphous Ta₈₄Te₁₆ oxide", "family": "optical oxide films and glasses", "design": {"base": "Ta", "second": "Te", "second_percent": 16, "third": null, "third_percent": 0, "fourth": null, "fourth_percent": 0}, "nominal_atomic_percent": {"O": 70.76, "Ta": 24.56, "Te": 4.68}, "method": "One cell of this glass, which learned potentials quenched from the melt and DFT then relaxed. One cell's values scatter about the glass's. Springs kept the hot anions from pairing. So fast a quench leaves more disorder than a real glass has, and the composition may really crystallise or unmix. VASP then calculated the cells in r²SCAN+rVV10 at one k-point, without spin. A cell counts as relaxed if no force is over 0.15 eV/Å. A learned potential proposes how the ions follow a strain or a field, and directions in which it slides are pinned. That can leave one cell's modulus a fifth too high. The moduli are Voigt's averages, an upper bound. Neighbours are counted within 1.32 times the cation's usual distance to its three nearest anions, and their means are over the cations. The mean bond length averages each kind of bond's median. The formation energy is from the elements' crystals and molecules, whose runs had their own cutoff and k-meshes, with no correction. The electrons' responses are plain r²SCAN's. The spectrum is of independent electrons on a finer mesh, with the empty bands raised by HSE06's shift. Tauc's line is fitted where α is 30,000 to 200,000 per cm, and no gap is given where it ends well below the cells' lowest transitions. The index is at 633 nm, from ε∞ in a finite field, with that spectrum's dispersion.", "check_against_measurements": {"summary": "Against measurements on dense films and bulk glasses of oxides and oxynitrides, this method's mean error, and its root-mean-square error in a change, were: density 1% low and 5% (45 cases); Young's modulus 18% low and 21% (29 cases); index 1% high and 3% (34 cases); dielectric constant κ 3% low and 37% (76 cases); Tauc gap 13% low and 23% (31 cases, and 1 with no value). Over amorphous materials of all sorts, they were 1% high and 2% for 50 bond lengths, and 1% high and 13% for 53 coordination numbers. No formation energy or thermal conductivity was compared.", "properties": {"density": {"bar": "met", "least_change_taken_as_resolved": "12%"}, "Young's modulus": {"bar": "missed, with an error in a change of 21% (23% among films), against a bar of 11% and 64% for predicting no change", "least_change_taken_as_resolved": "26%"}, "refractive index": {"bar": "missed, with an error in a change of 4.1% among films, against a bar of 3.5% and 19% for predicting no change", "least_change_taken_as_resolved": "7%"}, "dielectric constant κ": {"bar": "missed, with an error in a change of 37% (45% among films), against a bar of 15% and 90% for predicting no change", "least_change_taken_as_resolved": "57%"}, "Tauc gap": {"bar": "missed, with an error in a change of 23%, against a bar of 9% and 39% for predicting no change", "least_change_taken_as_resolved": "26%"}, "mean bond length": {"bar": "missed, with an error in a change of 2.7% among films, against a bar of 2% and 22% for predicting no change", "least_change_taken_as_resolved": "4%"}, "mean coordination number": {"bar": "missed, with an error in a change of 13% (15% among films), against a bar of 10% and 69% for predicting no change", "least_change_taken_as_resolved": "17%"}}}, "atoms_in_the_cell": {"O": 70, "Ta": 24, "Te": 5}, "density_g_per_cm3": 7.372, "youngs_modulus_gpa": 96.907, "mean_coordination": 5.448, "mean_bond_length_angstrom": 1.959, "formation_energy_ev_per_atom": -2.732, "static_dielectric_constant": 23.486, "refractive_index": 2.158, "tauc_gap_ev": 4.169, "bulk_modulus_gpa": 68.446, "shear_modulus_gpa": 38.332, "electronic_dielectric_constant": 4.442, "hse06_gap_between_levels_at_gamma_ev": 3.863, "failures": [], "structure_from_the_learned_potential": {"cubic_cell_side_angstrom": 11.202, "positions_angstrom": {"O": [[11.082, 2.09, 8.04], [5.592, 3.436, 2.356], [0.074, 8.191, 7.815], [1.21, 3.684, 6.205], [6.954, 3.218, 8.124], [6.395, 9.94, 7.82], [9.311, 3.693, 9.529], [5.295, 1.375, 8.081], [4.08, 9.71, 0.767], [8.156, 11.08, 1.064], [4.766, 5.649, 4.459], [2.474, 2.756, 8.878], [4.775, 7.442, 9.815], [1.72, 5.569, 0.399], [10.99, 7.124, 10.754], [6.663, 4.063, 5.768], [9.337, 10.372, 3.322], [5.522, 6.585, 7.058], [10.879, 10.485, 6.47], [7.033, 5.729, 9.204], [5.43, 1.772, 5.183], [9.887, 9.122, 0.701], [8.723, 8.776, 7.676], [11.094, 1.124, 2.661], [8.451, 7.032, 10.931], [2.489, 3.145, 0.774], [9.433, 8.231, 5.098], [7.751, 10.397, 5.415], [7.089, 5.611, 3.586], [3.79, 5.848, 2.002], [2.238, 0.582, 1.165], [10.107, 1.53, 5.283], [3.43, 2.282, 6.366], [2.569, 8.185, 3.076], [0.675, 9.969, 2.024], [3.195, 10.774, 3.547], [11.091, 6.252, 5.911], [0.118, 6.936, 2.175], [10.562, 0.983, 0.295], [8.337, 1.374, 9.678], [0.15, 3.62, 2.056], [3.888, 8.457, 7.633], [5.954, 0.315, 10.652], [9.4, 3.996, 4.075], [10.455, 11.095, 9.168], [9.207, 5.307, 1.48], [9.239, 3.688, 6.764], [0.906, 4.937, 9.044], [3.925, 10.367, 9.474], [1.626, 1.127, 5.294], [4.438, 4.397, 7.403], [6.175, 6.068, 1.004], [1.866, 0.204, 7.792], [3.704, 5.026, 9.672], [1.799, 5.555, 3.77], [6.572, 9.575, 2.753], [5.562, 0.653, 2.146], [3.486, 2.154, 3.18], [2.281, 8.12, 0.639], [2.649, 6.216, 6.762], [2.368, 7.179, 9.218], [6.759, 7.873, 4.923], [1.553, 9.48, 9.687], [5.941, 3.025, 10.821], [9.835, 6.121, 8.394], [4.046, 10.808, 6.024], [6.569, 8.824, 11.186], [8.603, 7.785, 2.596], [0.486, 2.817, 10.608], [8.178, 6.115, 6.554]], "Ta": [[7.928, 8.994, 3.903], [0.461, 6.752, 9.163], [5.366, 2.93, 6.815], [3.27, 8.737, 10.302], [3.675, 1.054, 4.773], [0.515, 10.161, 8.248], [6.469, 1.815, 9.629], [1.475, 5.394, 5.578], [10.064, 10.72, 1.611], [0.962, 1.939, 1.166], [10.19, 1.892, 9.666], [6.402, 10.441, 1.002], [6.626, 6.98, 10.69], [5.47, 5.268, 2.656], [9.652, 7.352, 6.666], [2.561, 9.814, 2.063], [4.009, 6.281, 8.158], [8.38, 4.744, 8.291], [9.745, 7.251, 1.177], [4.525, 10.15, 7.703], [2.16, 4.226, 10.37], [6.382, 6.075, 5.399], [1.718, 2.138, 7.363], [2.023, 6.626, 2.061]], "Te": [[4.475, 2.061, 1.503], [9.49, 3.63, 2.15], [8.547, 2.783, 5.316], [0.059, 0.123, 4.71], [8.129, 10.49, 7.221]]}}, "structure_relaxed_by_dft": {"cubic_cell_side_angstrom": 11.118, "positions_angstrom": {"O": [[11.049, 1.955, 7.908], [5.6, 3.381, 2.364], [0.06, 8.134, 7.775], [1.25, 3.676, 6.146], [6.958, 3.094, 7.989], [6.156, 9.898, 7.875], [9.297, 3.609, 9.426], [5.189, 1.355, 8.05], [4.156, 9.596, 0.84], [7.994, 11.024, 1.156], [4.692, 5.602, 4.429], [2.513, 2.717, 8.731], [4.786, 7.362, 9.716], [1.683, 5.522, 0.31], [10.902, 7.133, 10.707], [6.668, 4.046, 5.708], [9.263, 10.388, 3.39], [5.45, 6.714, 7.006], [10.925, 10.425, 6.403], [6.97, 5.618, 9.078], [5.461, 1.79, 5.079], [9.696, 9.083, 0.674], [8.515, 8.629, 7.696], [11.017, 1.116, 2.644], [8.428, 6.924, 10.794], [2.497, 3.121, 0.751], [9.404, 8.29, 5.122], [7.617, 10.352, 5.491], [7.034, 5.617, 3.57], [3.753, 5.752, 1.937], [2.231, 0.528, 1.088], [10.13, 1.506, 5.208], [3.468, 2.256, 6.252], [2.501, 8.084, 3.061], [0.602, 9.868, 1.984], [3.069, 10.688, 3.501], [11.005, 6.222, 5.842], [0.091, 6.857, 2.165], [10.412, 1.027, 0.317], [8.281, 1.293, 9.597], [0.083, 3.603, 1.925], [3.685, 8.635, 7.858], [5.879, 0.416, 10.711], [9.312, 3.893, 3.996], [10.428, 10.949, 9.121], [9.069, 5.271, 1.494], [9.247, 3.632, 6.675], [0.891, 4.862, 8.938], [3.865, 10.457, 9.619], [1.667, 1.1, 5.234], [4.46, 4.425, 7.258], [6.147, 6.005, 0.974], [2.114, 0.114, 7.713], [3.741, 4.939, 9.573], [1.778, 5.465, 3.682], [6.468, 9.514, 2.816], [5.386, 0.615, 2.285], [3.375, 2.192, 3.103], [2.317, 8.06, 0.607], [2.641, 6.268, 6.678], [2.376, 7.071, 9.171], [6.738, 7.811, 4.942], [1.547, 9.374, 9.622], [6.036, 3.149, 10.686], [9.781, 6.056, 8.35], [4.145, 10.709, 5.888], [6.555, 8.746, 11.116], [8.534, 7.778, 2.642], [0.58, 2.685, 10.447], [8.127, 6.044, 6.509]], "Ta": [[7.856, 8.986, 3.96], [0.475, 6.693, 9.14], [5.357, 2.899, 6.714], [3.305, 8.704, 10.156], [3.699, 1.017, 4.671], [0.589, 10.073, 8.148], [6.436, 1.829, 9.582], [1.49, 5.389, 5.498], [9.858, 10.677, 1.591], [0.978, 1.912, 1.145], [10.134, 1.817, 9.566], [6.194, 10.301, 1.057], [6.604, 6.896, 10.567], [5.433, 5.222, 2.626], [9.58, 7.312, 6.638], [2.477, 9.699, 2.016], [3.988, 6.234, 8.091], [8.362, 4.683, 8.182], [9.632, 7.213, 1.194], [4.281, 10.374, 7.745], [2.172, 4.147, 10.227], [6.306, 6.016, 5.385], [1.724, 2.106, 7.215], [1.993, 6.549, 1.989]], "Te": [[4.44, 2.046, 1.512], [9.35, 3.575, 2.076], [8.553, 2.669, 5.269], [0.113, 0.066, 4.6], [7.897, 10.352, 7.318]]}}, "run_times": ["melt and quench on the learned potential PET-MAD-S 1.6 (with VASP's single points, to correct its pressure), 6 runs (96 to 99 atoms): 3,482 to 4,492 s each on 4 vCPUs (Intel Xeon).", "r²SCAN+rVV10 relaxation in VASP, 6 runs (96 to 99 atoms): 386 to 2,611 s each on 16 vCPUs (AMD EPYC, Intel Xeon).", "r²SCAN response to a field in VASP, 4 runs (96 to 99 atoms): 2,263 to 3,132 s each on 16 vCPUs (AMD EPYC, Intel Xeon).", "r²SCAN+rVV10 force constants in VASP, 4 runs (96 to 99 atoms): 706 to 883 s each on 16 vCPUs (AMD EPYC).", "r²SCAN+rVV10 elastic constants in VASP, 6 runs (96 to 99 atoms): 774 to 1,881 s each on 16 vCPUs (AMD EPYC, Intel Xeon).", "HSE06 levels in VASP, 4 runs (96 to 99 atoms): 317 to 397 s each on 16 vCPUs (AMD EPYC, Intel Xeon).", "r²SCAN optical spectrum in VASP, 4 runs (96 to 99 atoms): 502 to 1,079 s each on 16 vCPUs (AMD EPYC, Intel Xeon)."]}